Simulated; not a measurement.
{"formula": "Ba2Cu6GaSi", "space_group": "R-3m", "property": "plasma frequency and Fermi velocity", "method": {"name": "r²SCAN", "program": "The DFT code and BoltzTraP2 26.3.1", "known_error": "In our tests on 28 metals, its plasma frequencies missed the measured ones by 13% in the median and were mostly too high, most of all in the magnets Fe and FeSn, at 1.7 and 2.6 times the measured."}, "notes": ["BoltzTraP2 interpolated the bands from 344 irreducible k-points. The sums over the Fermi surface are at 300 K, without spin–orbit coupling. The plasma frequency is Drude's, unscreened. All electrons are taken to have one mean free path λ, which isn't calculated. Correlations that make electrons heavier are left out."], "structure": {"cell": {"a": 6.276, "c": 17.039}, "sites": [["Ba", "6c", 0, 0, 0.2932], ["Cu", "18h", 0.1319, 0.8681, 0.1216], ["Ga", "3a", 0, 0, 0], ["Si", "3b", 0, 0, 0.5]], "relaxed_in": "r²SCAN", "starting_structure": "a calculated one from the Alexandria database"}, "values": {"plasma_frequency_eV": 3.24, "rms_fermi_velocity_1e5_m_per_s": 4.12, "resistivity_times_mean_free_path_1e-16_ohm_m2": 20.9, "lowest_plasma_frequency_eV": 2.4, "highest_plasma_frequency_eV": 3.58, "resistivity_times_mean_free_path_along_best_axis_1e-16_ohm_m2": 17.5, "resistivity_times_mean_free_path_along_worst_axis_1e-16_ohm_m2": 34.4}, "ground_state": {"method": "r²SCAN", "program": "dft", "energy_above_hull_meV_per_atom": 57, "magnetic_order": "none"}, "notes_on_the_results": {"notes": ["The plasma frequency is 3.58 eV in the ab plane and 2.40 along c, with a root mean square of 3.24. On their own k-mesh, these sums have 0.46 states per eV and atom at the Fermi level.", "The resistivity times λ is 17.5 × 10⁻¹⁶ Ω m² in the ab plane and 34.4 along c, with a harmonic mean of 20.9."]}, "run_times": {"this_property": ["r²SCAN single point with band energies (10 atoms, 245 k-points, bands at 49 k-points): 26 s on 4 vCPUs (AMD EPYC).", "r²SCAN single point with band energies, 4 runs (10 atoms, 245 k-points): from 13 s (bands at 146 k-points) to 22 s (bands at 344 k-points) on 16 vCPUs (AMD EPYC), summing to 73 s.", "BoltzTraP2, band interpolation and Boltzmann transport, 3 runs (10 atoms, 5 bands): from 4 s (49 irreducible k-points) to 6 s (344 irreducible k-points) on 4 vCPUs (AMD EPYC), summing to 15 s.", "Together these used 22 vCPU-minutes."]}}